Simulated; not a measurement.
{"formula": "Dy2O2Te", "space_group": "I4/mmm", "property": "Seebeck coefficient against doping and temperature", "of": {"carriers": "holes"}, "method": {"name": "Boltzmann equation at a constant relaxation time, on HSE06's bands without spin–orbit coupling, as our own script fitted them to its levels and r²SCAN's", "program": "Our DFT code and BoltzTraP2 26.3.1", "known_error": "In our only tests with gaps over 1 eV in r²SCAN, on three oxides and TiCoSb, whose gaps reach 2.2 eV, it fell short of all 14 measured coefficients, typically by a third. Those tests were with spin–orbit coupling."}, "notes": ["BoltzTraP2 interpolated the bands from 383 k-points that symmetry leaves distinct, and misses further points near the edges by about 1 meV.", "Each mass is that of one parabolic band with as many holes and the same conductivity or Seebeck coefficient.", "While one sign of carrier conducts, the coefficient depends on how the relaxation time changes with energy, and not on its length. The second set of values has scattering in proportion to the density of states, which in doped crystals missed measurements by more, nearly always falling short, and sometimes had the wrong sign.", "The highest power factor is sought among the dopings of 10¹⁷ to 10²¹ per cm³ that give the coefficient the carriers' own sign, and leave the Fermi level within 0.5 eV of the gap.", "Doping only moves the Fermi level in the static crystal's bands, which is crude at 10²¹ per cm³. Phonon drag and polarons are left out, and whether the crystal can be so doped or so heated isn't calculated.", "The remaining notes are on the crystal's structure and ground state.", "A real form can lie above another if it is made at high pressure or temperature. DFT can also misrank two forms, as r²SCAN puts rutile above anatase, and hcp Co above bcc.", "Dy is calculated as trivalent, with its 4f electrons held in the core, so their moment and levels are left out. Its PAW file is pslibrary's, regenerated with an added f projector that was set by agreement with VASP.", "The gap in r²SCAN is typically 20 to 30% too narrow, by our tests.", "The ground state's values with spin–orbit coupling are our DFT code's without it, plus the changes that VASP finds in r²SCAN, since our DFT code can't add it with our PAW files that hold 4f electrons in the core."], "caution": "Some of these results are doubtful; see the notes after them.", "values": {"net_doping_per_cm3": [1e+18, 1e+19, 1e+20, 1e+21], "seebeck_coefficient_microvolt_per_K": {"300 K": [612, 414, 219, 53], "600 K": [680, 482, 284, 99], "900 K": [720, 522, 324, 135]}, "seebeck_coefficient_with_scattering_by_density_of_states_microvolt_per_K": {"300 K": [584, 387, 200, 45], "600 K": [662, 464, 268, 83], "900 K": [700, 502, 304, 114]}, "seebeck_coefficient_by_axis_microvolt_per_K": {"a": {"300 K": [613, 415, 219, 53], "600 K": [680, 482, 284, 100], "900 K": [721, 523, 325, 136]}, "c": {"300 K": [594, 396, 202, 43], "600 K": [662, 464, 266, 83], "900 K": [700, 501, 304, 114]}}, "conductivity_over_relaxation_time_1e18_per_ohm_m_s": {"300 K": [0.066, 0.66, 6.6, 62], "600 K": [0.064, 0.64, 6.4, 61], "900 K": [0.062, 0.62, 6.2, 59]}, "conductivity_over_relaxation_time_by_axis_1e18_per_ohm_m_s": {"a": {"300 K": [0.097, 0.97, 9.7, 91], "600 K": [0.094, 0.94, 9.4, 89], "900 K": [0.091, 0.91, 9.1, 88]}, "c": {"300 K": [0.0046, 0.046, 0.44, 3.3], "600 K": [0.0038, 0.038, 0.37, 3.1], "900 K": [0.0034, 0.034, 0.33, 2.9]}}, "undoped_seebeck_coefficient_microvolt_per_K": {"900 K": 546}, "undoped_seebeck_coefficient_with_scattering_by_density_of_states_microvolt_per_K": {"900 K": 401}, "undoped_seebeck_coefficient_by_axis_microvolt_per_K": {"a": {"900 K": 539}, "c": {"900 K": 1029}}, "undoped_conductivity_over_relaxation_time_1e18_per_ohm_m_s": {"900 K": 0.00079}, "undoped_conductivity_over_relaxation_time_by_axis_1e18_per_ohm_m_s": {"a": {"900 K": 0.0012}, "c": {"900 K": 3.4e-05}}, "undoped_carriers_of_each_sign_per_cm3": {"900 K": 9600000000000000.0}, "fermi_level_below_the_valence_band_top_eV": {"300 K": [-0.12, -0.06, 0.01, 0.15], "600 K": [-0.29, -0.17, -0.05, 0.14], "900 K": [-0.48, -0.3, -0.12, 0.13]}, "conductivity_mass_in_electron_masses": {"300 K": [0.43, 0.43, 0.43, 0.46], "600 K": [0.44, 0.44, 0.44, 0.46], "900 K": [0.46, 0.46, 0.46, 0.48]}, "seebeck_mass_in_electron_masses": {"300 K": [2.5, 2.5, 2.4, 1.8], "600 K": [2.1, 2.1, 2.1, 1.8], "900 K": [1.9, 1.9, 1.9, 1.8]}, "highest_power_factor_over_relaxation_time_1e10_W_per_m_K2_s": {"300 K": 34, "600 K": 71, "900 K": 110}, "doping_at_that_power_factor_per_cm3": {"300 K": 2e+20, "600 K": 4e+20, "900 K": 7e+20}, "seebeck_coefficient_at_that_power_factor_microvolt_per_K": {"300 K": 162, "600 K": 166, "900 K": 161}, "gap_of_these_bands_eV": 1.68}, "structure": {"cell": {"a": 3.911, "c": 12.439}, "sites": [["Dy", "4e", 0, 0, 0.3372], ["O", "4d", 0, 0.5, 0.25], ["Te", "2a", 0, 0, 0]], "relaxed_in": "r²SCAN", "starting_structure": "a measured one from the Crystallography Open Database"}, "ground_state": {"method": "r²SCAN", "program": "our DFT code", "energy_above_hull_meV_per_atom": 8, "magnetic_order_without_4f_moments": "none"}, "notes_on_the_results": {"notes": ["The bands are r²SCAN's, corrected by a fit to HSE06's own levels at 62 k-points. Near the edges the fit misses a point that is left out of it by about 1 meV, on average.", "The bands have a gap of 1.68 eV, against a gap of 1.46 eV in r²SCAN. The 4f electrons of Dy are held in the core. That leaves out their moments, which would scatter the carriers, and their levels, which may lie in the gap and trap them.", "Within 0.3 eV of their top, the valence bands have maxima at a point near k = (0.43, 0, 0.01) (4 valleys). Here k is in the reciprocal axes of the conventional cell. Valleys with a barrier of under 15 meV between them count as one.", "These bands leave out spin–orbit coupling, which our DFT code can't give with the PAW files that we made to hold 4f in the core. It would change the coefficient wherever it splits or moves a band's edge. In VASP's r²SCAN, the bands have a gap of 1.41 eV with it, and a gap of 1.44 eV without.", "The undoped values hang on the gap, and the coefficient above all on the assumption that electrons and holes have the same relaxation time. At 900 K they hold only for a perfect crystal, since a real one's defects can outnumber so few carriers. At 900 K the coefficient can be tens of μV/K off, since the sums count no state over 18 kT from the Fermi level. At 300 and 600 K the gap is too wide for the sums to give them.", "The values without an axis are for grains of all orientations side by side. It can conduct under 5% as well along c as it does at best, so the coefficient there is of little use.", "The remaining notes are on the crystal's structure and ground state.", "The crystal lies 8 meV per atom above another structure of this formula, one from our own calculations in space group Pnma."]}, "run_times": {"this_property": ["Our DFT code, r²SCAN single point with band energies, 4 runs (5 atoms, 100 k-points): from 9 s (bands at 48 k-points) to 20 s (bands at 228 k-points) on 4 vCPUs (Intel Xeon), summing to 50 s.", "Gaussian-process model of a hybrid's correction to the bands, 3 runs: 1 s each on 4 vCPUs (AMD EPYC), summing to 3 s.", "Our DFT code, HSE06 single point with band energies, 2 runs (5 atoms, 72 k-points, light settings): 77 s (bands at 20 k-points) and 1.7 min (bands at 28 k-points) on 16 vCPUs.", "BoltzTraP2, band interpolation and Boltzmann transport (5 atoms, 3 bands, 383 irreducible k-points): 4 s on 4 vCPUs (AMD EPYC).", "BoltzTraP2, band interpolation and search for valleys (5 atoms, 3 bands, 383 irreducible k-points): 3 s on 4 vCPUs (AMD EPYC).", "Together these used 52 vCPU-minutes."]}}